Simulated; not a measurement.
{"formula": "Ti2Ni2Pd2InAl", "space_group": "P-4m2", "property": "orbital make-up of the electronic states", "method": {"name": "r²SCAN, with Löwdin's projections of the states", "program": "our DFT code", "known_error": "In our tests on 61 crystals, our DFT code and VASP agreed within 0.05 eV on a centre and 1 point on a share nine times in ten, but another choice of orbitals often changes a share by 10 to 60% of itself, and typically moves a centre by 0.1 eV, or by 0.3 for an early metal's d and 0.7 for a metal's p."}, "notes": ["Our DFT code projects the states on free atoms' orbitals, made orthogonal by Löwdin's method, and our own script averages over energy, so counts and shares are approximate.", "A shell's centre is the mean energy of the middle 80% of its filled states, over all its element's atoms, and its marks are the means around their 10% and 90% points. Its count includes its share of the bonds, so a formally empty shell has one too.", "Energies are from the Fermi level, and states are counted down to −12 eV, or −17 for Ti 3d, In 5s, In 5p and Al 3p. A shell may have gaps between its marks, so its centre is a mean and needn't be a level. Weight in a distant band can pull a mark far out, and the centre too.", "Densities of states are of both spins, and are converged to about 5%, except beside narrow peaks and in dips. Those at the Fermi level are averaged over about 0.1 eV, so beside a steep edge they take in its tail.", "The rest of the states lies in shells that aren't named, such as most elements' outer s, or in no orbital, as between the atoms. Most metals' empty p shells aren't projected on, so their neighbours' counts and shares take in part of that weight.", "These states are calculated without spin–orbit coupling, which would split In 5p."], "values": {"filled_shells": {"Ti 3d": {"electrons_per_atom": 2.8, "centre_eV": -2.3, "lower_mark_eV": -5.2, "upper_mark_eV": -0.3}, "Ni 3d": {"electrons_per_atom": 8.9, "centre_eV": -1.96, "lower_mark_eV": -3.2, "upper_mark_eV": -0.9}, "Pd 4d": {"electrons_per_atom": 9.2, "centre_eV": -4.1, "lower_mark_eV": -5.3, "upper_mark_eV": -2.2}, "In 5s": {"electrons_per_atom": 1.2, "centre_eV": -6.69, "lower_mark_eV": -8.5, "upper_mark_eV": -2.4}, "In 5p": {"electrons_per_atom": 2.7, "centre_eV": -3.27, "lower_mark_eV": -6.0, "upper_mark_eV": -0.6}, "Al 3p": {"electrons_per_atom": 2.6, "centre_eV": -3.47, "lower_mark_eV": -6.0, "upper_mark_eV": -0.6}}, "states_at_the_fermi_level_per_eV_per_atom": 0.79, "mean_states_per_eV_per_atom_in_ranges_from_the_fermi_level": {"−1.5 to 0 eV": 0.61, "−0.3 to 0 eV": 0.71, "0 to 0.3 eV": 0.78, "0 to 1.5 eV": 0.93}, "shares_at_the_fermi_level_percent": {"Ti 3d": 45, "Ni 3d": 26, "Pd 4d": 11, "Al 3p": 6, "In 5p": 6, "the rest": 7}, "states_at_the_fermi_level_per_eV_per_atom_of_its_element": {"Ti 3d": 1.41, "Ni 3d": 0.81, "Pd 4d": 0.33, "In 5s": 0.022, "In 5p": 0.35, "Al 3p": 0.4}}, "structure": {"cell": {"a": 4.29, "c": 6.32}, "sites": [["Ti", "1a", 0, 0, 0], ["Ti", "1c", 0.5, 0.5, 0.5], ["Ni", "2g", 0, 0.5, 0.2699], ["Pd", "2g", 0, 0.5, 0.7299], ["In", "1b", 0.5, 0.5, 0], ["Al", "1d", 0, 0, 0.5]], "relaxed_in": "r²SCAN", "starting_structure": "a calculated one from the Open Quantum Materials Database"}, "ground_state": {"method": "r²SCAN", "program": "our DFT code", "energy_above_hull_meV_per_atom": 61, "magnetic_order": "none"}, "notes_on_the_results": {"notes": ["Within 1.5 eV of the Fermi level the density of states, per eV and atom and averaged over about 0.1 eV, is highest (1.68) at +1.15 eV. Within 1.5 eV of the Fermi level it is lowest (0.24) at −1.15 eV."]}, "run_times": {"this_property": ["Our DFT code, r²SCAN single point with density of states (8 atoms, 384 k-points, 2,475-point k-mesh for the density of states): 51 s on 4 vCPUs (AMD EPYC)."]}}